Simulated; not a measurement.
{"formula": "InGa2Sn4", "space_group": "Cmmm", "property": "optical response and colour of a metal", "method": {"name": "r²SCAN", "program": "dft", "known_error": "In our tests on 21 metals, its reflectance near 633 nm missed the measured one by 4 percentage points in the median, but by 19 to 28 in copper, TiN and AuAl₂, and in an earlier test by 38 in VN."}, "notes": ["The spectrum is that of independent particles, without local fields or spin–orbit coupling. The free electrons' damping isn't calculated, but taken as 0.1 eV. The transitions between bands are smeared by 0.1 eV, and their lifetimes, which would smooth peaks and dips, are left out.", "A reflectance is a flat surface's at normal incidence, and the colour is that of its mirror reflection in daylight. They and ε are means over polarisations. The film is free-standing and has that mean ε, and the sunlight is AM1.5G. The sphere is far smaller than the wavelength, and a value for a range is a mean over photon energy.", "The lowest plasmon is taken as the first energy at which ε₁ rises through zero with an ε₂ under 2, or under 5 if that zero is sharp. The strongest peak of energy loss can lie far higher. Over 8 eV ε₁ often grazes zero, so the plasmon can be many eV wide, and another zero could have counted. Its energy hasn't been tested against measurement.", "The remaining notes are on the crystal's structure and ground state.", "r²SCAN puts grey tin, the reference for Sn, about 0.1 eV per atom too far below white tin, the metal (against the real difference in Mehl et al., arXiv:2010.07168). So a metal's formation energy can be about 0.1 eV too high for each Sn atom, as our fit to measured intermetallics also finds, with a wide scatter. That changes its energy above the hull only where elemental Sn is a competing phase."], "values": {"unscreened_plasma_energy_of_free_electrons_eV": 7.7, "least_unscreened_plasma_energy_over_polarisations_eV": 6.68, "polarisation_of_plasmon_and_onset": "along c", "lowest_plasmon_eV": 13.15, "interband_onset_eV": null, "reflectance_percent": {"450 nm": 85, "550 nm": 84, "633 nm": 84, "650 nm": 84}, "permittivity_at_633_nm": {"ε1": -36, "ε2": 25}, "interband_ε2": {"0.5 eV": 151, "0.75 eV": 107, "1 eV": 76, "1.25 eV": 54, "1.5 eV": 43, "2 eV": 23, "3 eV": 7.6, "5 eV": 2.2}, "plasmonic_quality_−ε1/ε2_at_633_nm": 1.4, "colour_CIELAB": {"L*": 93, "a*": 0, "b*": 0, "C*": 0}, "sunlight_absorbed_by_an_opaque_piece_percent": 15, "daylight_through_a_10_nm_film_percent": 12, "width_of_hyperbolic_range_eV": 0.0, "absorption_of_a_small_sphere_in_water_um2_per_um3": {"400 to 700 nm": 5.3, "700 to 1350 nm": 1.4}, "mean_interband_ε2_from_800_to_2500_nm": 80}, "structure": {"cell": {"a": 5.59, "b": 11.69, "c": 5.438}, "sites": [["In", "2a", 0, 0, 0], ["Ga", "4j", 0, 0.391, 0.5], ["Sn", "4i", 0, 0.3086, 0], ["Sn", "4j", 0, 0.1401, 0.5]], "relaxed_in": "r²SCAN", "starting_structure": "a calculated one from the Alexandria database"}, "ground_state": {"method": "r²SCAN", "program": "dft", "energy_above_hull_meV_per_atom": 165, "magnetic_order": "none"}, "notes_on_the_results": {"notes": ["The free electrons' plasma energy is 7.70 eV (8.0 along a, 6.7 along b and 8.3 along c). The plasmon is given for light polarised along c, where the crystal conducts best. With the transitions between bands, the lowest plasmon lies at 13.15 eV, where that polarisation's ε₁ rises through zero and ε₂, with the free electrons' part, is 0.14.", "For light polarised along c, the ε₂ of the transitions between bands is already over 1 at 0.3 eV, the lowest energy that is looked at, so no onset is given. A clear window, in which it stays under 1 just above the plasmon, is looked for only where the plasmon lies under 5 eV.", "At 633 nm, depending on the polarisation, it reflects 85% along a, 80% along b and 87% along c, a contrast of 6 points by the unrounded values.", "The absorption of a small sphere of it in water has no strong, clear peak between 0.5 and 5 eV, but rises to 117 μm² per μm³ by 5 eV. The sphere's plasmon needs ε₁ near −3.5 and a small ε₂."]}, "run_times": {"this_property": ["r²SCAN single point with independent-particle optics (7 atoms, 320 k-points, 160-point k-mesh for the optics, 99 bands, k·p interpolation between the k-points): 46 s on 4 vCPUs (AMD EPYC)."]}}